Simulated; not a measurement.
{"formula": "Tm4RhIn", "space_group": "F-43m", "property": "plasma frequency and Fermi velocity", "method": {"name": "r²SCAN", "program": "Our DFT code and BoltzTraP2 26.3.1", "known_error": "In our tests on 28 metals, its plasma frequencies missed the measured ones by 13% in the median and were mostly too high, most of all in the magnets Fe and FeSn, at 1.7 and 2.6 times the measured."}, "notes": ["BoltzTraP2 interpolated the bands from 104 irreducible k-points. The sums over the Fermi surface are at 300 K, without spin–orbit coupling. The plasma frequency is Drude's, unscreened. All electrons are taken to have one mean free path λ, which isn't calculated. Correlations that make electrons heavier are left out.", "The remaining notes are on the crystal's structure and ground state.", "Tm is calculated as trivalent, with its 4f electrons held in the core, so their moment and levels are left out. Its PAW file is pslibrary's, regenerated with an added f projector that was set by agreement with VASP."], "values": {"plasma_frequency_eV": 1.01, "rms_fermi_velocity_1e5_m_per_s": 1.82, "resistivity_times_mean_free_path_1e-16_ohm_m2": 96.0}, "structure": {"cell": {"a": 13.387}, "sites": [["Tm", "16e", 0.0992, 0.0992, 0.0992], ["Tm", "24f", 0.3114, 0, 0], ["Tm", "24g", 0.5606, 0.25, 0.25], ["Rh", "16e", 0.8922, 0.8922, 0.8922], ["In", "16e", 0.3332, 0.3332, 0.3332]], "relaxed_in": "r²SCAN", "starting_structure": "a calculated one from the Materials Project"}, "ground_state": {"method": "r²SCAN", "program": "our DFT code", "energy_above_hull_meV_per_atom": 0, "magnetic_order_without_4f_moments": "none"}, "notes_on_the_results": {"notes": ["On their own k-mesh, these sums have 0.30 states per eV and atom at the Fermi level."]}, "run_times": {"this_property": ["Our DFT code, r²SCAN single point with band energies, 7 runs (24 atoms, 5×5×5 k-mesh): from 22 s (bands at 10 k-points) to 2.8 min (bands at 320 k-points) on 16 vCPUs (AMD EPYC), summing to 10 min.", "BoltzTraP2, band interpolation and Boltzmann transport, 4 runs (24 atoms, 12 bands): from 3 s (10 irreducible k-points) to 4 s (104 irreducible k-points) on 4 vCPUs (AMD EPYC), summing to 15 s.", "Together these used 2.8 vCPU-hours."]}}